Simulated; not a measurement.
{"formula": "Nb3VMn4", "space_group": "P4/mmm", "property": "plasma frequency and Fermi velocity", "method": {"name": "r²SCAN", "program": "The DFT code and BoltzTraP2 26.3.1", "known_error": "In our tests on 28 metals, its plasma frequencies missed the measured ones by 13% in the median and were mostly too high, most of all in the magnets Fe and FeSn, at 1.7 and 2.6 times the measured."}, "notes": ["BoltzTraP2 interpolated the bands from 432 irreducible k-points. The sums over the Fermi surface are at 300 K, without spin–orbit coupling. The plasma frequency is Drude's, unscreened. All electrons are taken to have one mean free path λ, which isn't calculated. Correlations that make electrons heavier are left out.", "These are the figures of the magnetic order that is given, and can change much with that order.", "The remaining notes are on the crystal's structure and ground state.", "r²SCAN can give a metal moments that are too large, or that the real one lacks, and can choose the wrong order."], "values": {"plasma_frequency_eV": 3.98, "rms_fermi_velocity_1e5_m_per_s": 4.19, "resistivity_times_mean_free_path_1e-16_ohm_m2": 14.2, "lowest_plasma_frequency_eV": 3.09, "highest_plasma_frequency_eV": 4.35, "resistivity_times_mean_free_path_along_best_axis_1e-16_ohm_m2": 12.7, "resistivity_times_mean_free_path_along_worst_axis_1e-16_ohm_m2": 18.5, "spin_polarisation_of_current_percent": -3}, "structure": {"cell": {"a": 3.034, "c": 12.528}, "sites": [["Nb", "1a", 0, 0, 0], ["Nb", "2g", 0, 0, 0.2442], ["V", "1b", 0, 0, 0.5], ["Mn", "2h", 0.5, 0.5, 0.1227], ["Mn", "2h", 0.5, 0.5, 0.3829]], "relaxed_in": "r²SCAN", "starting_structure": "a calculated one from the Alexandria database"}, "ground_state": {"method": "r²SCAN", "program": "dft", "energy_above_hull_meV_per_atom": 76, "magnetic_order": "ferrimagnetic"}, "notes_on_the_results": {"notes": ["The plasma frequency is 4.35 eV in the ab plane and 3.09 along c, with a root mean square of 3.98.", "The resistivity times λ is 12.7 × 10⁻¹⁶ Ω m² in the ab plane and 18.5 along c, with a harmonic mean of 14.2.", "The mean plasma frequency is 2.77 eV for the majority spin and 2.85 eV for the minority spin, which add in squares. In these sums the two spins have 0.34 and 0.16 states per eV and atom, with root-mean-square velocities of 3.54 and 5.32 × 10⁵ m/s. With one relaxation time, the current's spin polarisation is 3%, in favour of the minority spin."]}, "run_times": {"this_property": ["r²SCAN single point with band energies, 5 runs (8 atoms, 768 k-points, spin-polarised): from 13 s (bands at 84 k-points) to 23 s (bands at 320 k-points) on 16 vCPUs (AMD EPYC), summing to 86 s.", "BoltzTraP2, band interpolation and Boltzmann transport, 3 runs (8 atoms): from 6 s (12 bands, 84 irreducible k-points) to 8 s (13 bands, 432 irreducible k-points) on 4 vCPUs (AMD EPYC), summing to 21 s.", "Together these used 24 vCPU-minutes."]}}